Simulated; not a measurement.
{"fragment": "Ta((CH3)3CN)(N(CH3)2)3(NH)", "formula": "TaC10H28N5", "face": "ε-TaN(10-11)", "about": "Part of a network of reactions for the thermal atomic layer deposition of TaN on itself. The slab was cut from the crystal at rev-vdW-DF2's lattice (a = 5.210, c = 2.913 Å), and is 9.2 Å thick, with its lowest 58% of atoms held and N outermost. In rev-vdW-DF2 it had the lowest surface energy of 12 endings with the film's own formula, of 4 low-index faces that aren't polar, each in its smallest cell. In rev-vdW-DF2's tests of this slab with Cl, CO and an adatom, a finer k-mesh than the energies' moved an energy of adsorption by up to 0.02 eV (0.7%), a wider cell (where the site was the same) by 0.006 eV (0.3%), and more held layers by 0.03 eV (1.1%), where the percentages are of those energies' mean size. Vibrations are taken on a rigid slab, so by the reduced mass the stretch of a bond to one of its N, other than H's, can be a quarter or more too low. The film is taken to be this form of the crystal, though it may grow in another, or be amorphous.", "method": "Plane-wave PAW DFT. rev-vdW-DF2 made the structures and vibrations, from starts that learned potentials proposed, and r²SCAN+rVV10, optB88-vdW and RPBE are single points on those structures. optB88-vdW is close kin to rev-vdW-DF2, so their agreement shows little, and RPBE has no dispersion, so it binds large fragments too weakly. A star marks what is adsorbed. Each fragment is alone in its cell on a clean face, where a film that grows is crowded and rough. Energies are electronic, with no zero-point energy unless they say so. The slab is Ta84N84, with its lowest 98 atoms held, in a cell of 1.96 nm² by 27.5 Å, with a dipole correction. Its k-mesh is 2×2 shifted for structures and 2×2 shifted for energies, which are extrapolated from a Gaussian smearing of 0.2 eV. Each energy had a search for lower electronic states. rev-vdW-DF2's also tested for a magnet, and the other methods have spin only where it found one. Free molecules and solids were relaxed in rev-vdW-DF2 too, in cells and meshes of their own, and each method has one cutoff for them and the slab. Atoms count as bonded within 1.22 times the sum of their covalent radii plus 0.1 Å, and hollows of different stacking aren't told apart. Wavenumbers are with the slab held still, so by the reduced mass the stretch of a bond to one of its atoms is too low, by up to about half where that atom is much the lighter.", "search": "The learned potential PET-MAD relaxed 112 starts, which were made by docking it at random sites. It then tried 96 changes to the lowest. Another learned potential relaxed 144 more starts. DFT relaxed 4 of the proposed structures.", "known_errors": ["Against 9 binding energies of H, O and small molecules on Ru, Rh and Ir, derived from measurements, the mean absolute error was 0.33 eV (29% of the mean size) in rev-vdW-DF2, 0.49 (43%) in r²SCAN+rVV10, 0.33 (29%) in optB88-vdW and 0.29 (25%) in RPBE. In rev-vdW-DF2, all of them were too strong. RPBE's error is mostly that of NH₃ and two alkanes, which it binds too weakly or not at all. In rev-vdW-DF2, 7 differences between them of over 0.2 eV (0.61 on average) were 25% off, and 100% had the right sign. So rev-vdW-DF2 missed our pass mark (0.2 eV and 25%, with differences under 50% off and 85% right in sign). Trends between faces are barely tested. No measured case had a halogen, a precursor or a large ligand, or was on Mo or a compound.", "In all 26 whole reactions that were checked against tabulated enthalpies (of metal halides, carbonyls and RuO₄), all four methods put the way from the gaseous precursor to the film too far uphill, by a mean 1.6 to 1.9 eV a molecule (47% to 57% of the mean size). Their spread doesn't show this error, and how it's shared among the steps is unknown.", "A random 75 early fragments were searched again, about three times as hard and from another seed. In rev-vdW-DF2 that found a state over 0.1 eV lower (3% of a mean formation energy) in 6 of them, by at most 0.8 eV. The larger ones among them had had about 50 to 65 starts on PET-MAD, where later ones have 112."], "first_starts_that_became_something_else_on_PET-MAD": {"Ta((CH3)3CN)(N(CH3)2)2(NH)* + N(CH3)2*": 34, "Ta((CH3)3CN)(N(CH3)2)(NH)* + 2 N(CH3)2*": 13, "Ta((CH3)3CN)(N(CH3)2)3* + NH*": 7, "Ta((CH3)3CN)(N(CH3)2)2* + N(CH3)2* + NH*": 4, "others": 10}, "formation_energy_eV": {"reaction": "Ta(solid) + 10 CH4(g) + 5 NH3(g) → Ta((CH3)3CN)(N(CH3)2)3(NH)* + 13.5 H2(g)", "rev-vdW-DF2": 2.67, "r²SCAN+rVV10": 3.14, "optB88-vdW": 2.0, "RPBE": 8.37, "range": "6.37 eV, 157% of their mean size (1.14 eV without RPBE)", "signs": "agree"}, "in_rev-vdW-DF2": {"bonded": "Ta to 1 N and 2 Ta; N to 1 Ta (×2); N to 2 Ta", "bonds_to_the_slab_Å": {"Ta1–N(s)": [2.34], "Ta1–Ta(s)": [3.06, 3.39], "N20–Ta(s)": [2.24], "N38–Ta(s)": [2.3], "N43–Ta(s)": [2.12, 2.13]}, "own_bonds_Å": {"C2–C6": 1.54, "C6–C7": 1.54, "C6–C11": 1.54, "Ta1–N15": 1.8, "C6–N15": 1.44, "Ta1–N20": 2.24, "C16–N20": 1.47, "N20–C21": 1.48, "Ta1–N29": 2.02, "C25–N29": 1.46, "N29–C30": 1.46, "Ta1–N38": 2.23, "C34–N38": 1.47, "N38–C39": 1.47, "Ta1–N43": 2.26}, "bader_charge_e": -1.13, "bader_charges_e": {"Ta1": 2.43, "C2": 0.01, "C6": 0.41, "C7": 0.03, "C11": 0.03, "N15": -1.18, "C16": 0.3, "N20": -1.17, "C21": 0.31, "C25": 0.31, "N29": -1.12, "C30": 0.33, "C34": 0.23, "N38": -1.16, "C39": 0.26, "N43": -1.44}, "work_function_eV": {"clean": 4.27, "with_it": 3.73}, "d_band_centre_of_the_bonded_atoms_when_clean_eV": 0.94, "largest_move_of_a_slab_atom_Å": 0.2, "wavenumbers_cm-1": "37 47 50 60 63 84 91 93 115 124 134 180 192 195 202 212 218 229 233 245 248 260 264 271 275 282 288 289 299 312 318 325 330 335 358 361 382 426 447 465 494 505 520 527 536 561 583 618 787 804 889 891 893 914 926 955 1008 1010 1018 1025 1026 1037 1061 1066 1094 1102 1113 1118 1122 1123 1127 1191 1193 1201 1208 1221 1242 1331 1335 1336 1362 1366 1375 1377 1398 1402 1407 1410 1418 1421 1425 1426 1432 1433 1435 1436 1441 1447 1449 1450 1454 1463 1465 1480 2497 2752 2839 2852 2864 2888 2896 2902 2905 2908 2923 2926 2938 2943 2948 2964 2968 2979 2990 3001 3003 3004 3010 3017 3019 3023 3058 3357", "poses_and_their_eV_above_it_on_the_structures_mesh": [["Ta to 1 N and 2 Ta; N to 1 Ta (×2); N to 2 Ta", 0.0], ["Ta to 1 N and 2 Ta; N to 1 Ta (×2); H to 1 Ta; N to 2 Ta", 0.03], ["Ta to 1 N and 2 Ta; N to 1 Ta (×2); H to 1 Ta; N to 2 Ta", 0.05]], "structure_Å": "Ta1 0.00 0.00 2.16; C2 1.90 -3.11 3.57; H3 1.00 -3.65 3.21; H4 2.46 -3.80 4.22; H5 2.53 -2.85 2.70; C6 1.50 -1.84 4.35; C7 2.77 -1.17 4.91; H8 2.51 -0.22 5.40; H9 3.48 -0.97 4.10; H10 3.26 -1.83 5.64; C11 0.57 -2.23 5.52; H12 -0.35 -2.69 5.15; H13 1.07 -2.94 6.19; H14 0.30 -1.34 6.11; N15 0.80 -0.93 3.47; C16 -3.08 -0.62 2.13; H17 -3.95 -1.21 1.76; H18 -3.17 -0.59 3.24; H19 -3.16 0.40 1.74; N20 -1.81 -1.24 1.74; C21 -1.82 -2.60 2.31; H22 -0.92 -3.16 2.03; H23 -1.87 -2.55 3.41; H24 -2.69 -3.17 1.93; C25 -1.84 2.44 2.76; H26 -1.47 3.44 3.06; H27 -1.93 2.41 1.67; H28 -2.86 2.34 3.19; N29 -0.96 1.39 3.27; C30 -0.91 1.48 4.72; H31 -0.56 2.48 5.05; H32 -0.24 0.72 5.13; H33 -1.92 1.34 5.17; C34 1.35 2.75 1.77; H35 1.45 2.96 2.85; H36 0.31 3.01 1.50; H37 2.09 3.43 1.25; N38 1.63 1.35 1.44; C39 2.96 0.97 1.92; H40 3.75 1.64 1.52; H41 3.15 -0.09 1.68; H42 3.03 1.06 3.02; N43 0.60 -1.53 0.60; H44 0.77 -2.33 1.23; Ta(s) 1.21 1.10 -0.81; Ta(s) -1.21 -1.13 -0.41; N(s) -0.66 0.80 0.06; Ta(s) 1.64 -2.06 -1.18"}, "run_times": ["a search for a fragment's poses with the learned potential PET-MAD (212 atoms): 3,004 s on 16 vCPUs (AMD EPYC).", "relaxations with a learned potential, and not DFT (212 atoms): 58 s on one shared H100.", "rev-vdW-DF2 relaxation of a slab, 5 runs (168 to 212 atoms): 202 to 5,681 s each on 16 vCPUs (AMD EPYC, Intel Xeon).", "a run of the DFT code that needed more memory, 2 runs (168 to 212 atoms): 312 to 615 s each on 16 vCPUs (AMD EPYC).", "rev-vdW-DF2 single point on a slab, with a search for lower electronic states, 2 runs (168 to 212 atoms): 890 to 1,047 s each on 32 vCPUs (AMD EPYC).", "r²SCAN+rVV10 single point on a slab, with a search for lower electronic states, 2 runs (168 to 212 atoms): 1,000 to 1,600 s each on 16 vCPUs (Intel Xeon).", "optB88-vdW single point on a slab, with a search for lower electronic states, 2 runs (168 to 212 atoms): 297 to 496 s each on 16 vCPUs (Intel Xeon).", "RPBE single point on a slab, with a search for lower electronic states, 2 runs (168 to 212 atoms): 431 to 601 s each on 16 vCPUs (Intel Xeon).", "rev-vdW-DF2 single point on a slab, with a search for lower electronic states (168 atoms): 192 s on 16 vCPUs (AMD EPYC).", "rev-vdW-DF2 force constants of an adsorbate by finite differences in the DFT code, 8 runs (212 atoms): 2,803 to 6,757 s each on 16 vCPUs (AMD EPYC, Intel Xeon)."]}